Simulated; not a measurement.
{"formula": "Ga2GeTe4", "space_group": "I-4", "property": "electronic permittivity and Born charges", "method": {"name": "HSE06 perturbation theory, with the ions held, on the structure from r²SCAN+rVV10", "program": "dft", "known_error": "In our tests of HSE06 on 19 crystals without moments, the electronic permittivity was typically 2% from the measured one, and at worst 35% too low."}, "notes": ["The indices and the reflectance, at normal incidence, hold well below the gap and above the vibrations, and the polarisability is by Clausius and Mossotti's relation. A single permittivity is a mean over directions, and the single index and the reflectance follow from the mean electronic permittivity. The principal indices are listed lowest first, and the birefringence is their spread.", "Tensors have x along a and y in the plane of a and b, and a Born tensor is that of the atom at its site's listed position, with a row for each direction of the field. An element's sites are numbered in the structure's order.", "The structure's stability wasn't tested in HSE06.", "The values leave out spin–orbit coupling."], "caution": "Some of these results are doubtful; see the notes after them.", "values": {"electronic_permittivity": 10.5, "refractive_index": 3.24, "principal_refractive_indices": [3.04, 3.335, 3.335], "birefringence": 0.295, "reflectance_below_the_gap": 0.279, "electronic_polarisability_Å3_per_formula_unit": 41.9, "electronic_permittivity_tensor": [[11.1, 0, 0], [0, 11.1, 0], [0, 0, 9.24]], "born_charges_e": [{"site": "Ga1", "mean": 2.53, "tensor": [[2.86, 0.53, 0], [-0.53, 2.86, 0], [0, 0, 1.88]]}, {"site": "Ga2", "mean": 2.56, "tensor": [[2.42, 0.06, 0], [-0.06, 2.42, 0], [0, 0, 2.85]]}, {"site": "Ge", "mean": 2.38, "tensor": [[2.95, -0.46, 0], [0.46, 2.95, 0], [0, 0, 1.25]]}, {"site": "Te", "mean": -1.87, "tensor": [[-1.98, -1.05, 0], [-0.98, -2.14, -0.96], [0.2, -0.75, -1.49]]}]}, "structure": {"cell": {"a": 6.429, "c": 11.164}, "sites": [["Ga", "2a", 0, 0, 0], ["Ga", "2c", 0, 0.5, 0.25], ["Ge", "2b", 0, 0, 0.5], ["Te", "8g", 0.2245, 0.2378, 0.8591]], "relaxed_in": "r²SCAN+rVV10", "starting_structure": "a calculated one from the Open Quantum Materials Database"}, "ground_state": {"method": "r²SCAN+rVV10", "program": "dft", "energy_above_hull_meV_per_atom": 109, "magnetic_order": "none"}, "notes_on_the_results": {"notes": ["Those differ slightly, which adds to the error of any difference between the runs, and can by itself fail a check.", "The field's first k-mesh was too coarse, so HSE06's response is from a finer one.", "Where the gap without exact exchange is narrow or closed, as it is here, HSE06's electronic permittivity can be far off.", "The remaining notes are on the crystal's structure and ground state.", "In a separate calculation of its elastic constants at 0 K, a strain lowered the structure's energy, so it came out mechanically unstable. These values are for it undistorted.", "In r²SCAN+rVV10, a gap as narrow as this crystal's is often half the real one, or less."]}, "run_times": {"this_property": ["HSE06 single point (7 atoms, 32 k-points): 20 s on 16 vCPUs (Intel Xeon).", "HSE06 DFPT permittivity and Born charges with their ground state (7 atoms, 32 k-points): 9.2 min on 16 vCPUs (Intel Xeon).", "r²SCAN DFPT permittivity and Born charges with their ground state (7 atoms, 32 k-points): 2.5 min on 4 vCPUs (Intel Xeon).", "r²SCAN DFPT permittivity and Born charges with their ground state (7 atoms, 5×5×5 k-mesh, further k-points of its own for the field's response): 47 s on 16 vCPUs (Intel Xeon).", "HSE06 DFPT permittivity and Born charges with their ground state (7 atoms, 128 k-points, further k-points of its own for the field's response): 3.1 min on 32 vCPUs (Intel Xeon).", "Together these used 4.6 vCPU-hours."]}}